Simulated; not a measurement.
{"formula": "C7H7NO6Sr", "space_group": "P-1", "property": "orbital make-up of the electronic states", "method": {"name": "r²SCAN+rVV10, with Löwdin's projections of the states", "program": "our DFT code", "known_error": "In our tests on 61 crystals, our DFT code and VASP agreed within 0.05 eV on a centre and 1 point on a share nine times in ten, but another choice of orbitals often changes a share by 10 to 60% of itself, and typically moves a centre by 0.1 eV, or by 0.3 for an early metal's d and 0.7 for a metal's p."}, "notes": ["Our DFT code projects the states on free atoms' orbitals, made orthogonal by Löwdin's method, and our own script averages over energy, so counts and shares are approximate.", "A shell's centre is the mean energy of the middle 80% of its filled states, over all its element's atoms, and its marks are the means around their 10% and 90% points. Its count includes its share of the bonds, so a formally empty shell has one too.", "What a shell has below the lowest energy that is counted, as in the 2s bands of N, O and F, is left out, so its count can be short.", "Energies are from the valence-band top, and states are counted down to −12 eV. A shell may have gaps between its marks, so its centre is a mean and needn't be a level. Weight in a distant band can pull a mark far out, and the centre too.", "The shares of the highest filled and the lowest empty state are means over any states that are degenerate with them. Those within 0.3 eV can differ, since a flatter band nearby can outweigh that state.", "The rest of the states lies in shells that aren't named, such as most elements' outer s, or in no orbital, as between the atoms. Most metals' empty p shells aren't projected on, so their neighbours' counts and shares take in part of that weight.", "The empty d shell of Sr is projected on for the shares, and not for the counts.", "The d shell of Sr is wide enough to take in part of the neighbours' states, so its weight in the filled states can be too high.", "The remaining notes are on the crystal's structure and ground state.", "The gap in r²SCAN+rVV10 is typically 20 to 30% too narrow, by our tests."], "structure": {"cell": {"a": 7.656, "b": 7.966, "c": 8.036, "alpha": 88.43, "beta": 71.37, "gamma": 72.68}, "sites": [["Sr", "2i", 0.1929, 0.151, 0.369], ["C", "2i", 0.1304, 0.872, 0.1738], ["C", "2i", 0.1762, 0.6948, 0.0844], ["C", "2i", 0.1825, 0.6757, 0.9114], ["C", "2i", 0.2108, 0.4854, 0.6554], ["C", "2i", 0.211, 0.5436, 0.1752], ["C", "2i", 0.2239, 0.5077, 0.8353], ["C", "2i", 0.2608, 0.3639, 0.9358], ["O", "2i", 0.0275, 0.9023, 0.3335], ["O", "2i", 0.1325, 0.6229, 0.5915], ["O", "2i", 0.201, 0.9846, 0.0864], ["O", "2i", 0.2743, 0.3331, 0.5788], ["O", "2i", 0.3518, 0.8509, 0.4703], ["O", "2i", 0.4445, 0.9351, 0.7574], ["N", "2i", 0.2533, 0.3809, 0.1033], ["H", "2i", 0.1478, 0.7902, 0.8385], ["H", "2i", 0.2021, 0.5553, 0.3124], ["H", "2i", 0.2924, 0.2313, 0.8803], ["H", "2i", 0.2794, 0.7664, 0.5071], ["H", "2i", 0.3558, 0.9411, 0.8785], ["H", "2i", 0.3782, 0.9192, 0.6766], ["H", "2i", 0.4899, 0.7836, 0.4284]], "relaxed_in": "r²SCAN+rVV10", "starting_structure": "a measured one from the Crystallography Open Database"}, "values": {"filled_shells": {"C 2p": {"electrons_per_atom": 2.5, "centre_eV": -4.8, "lower_mark_eV": -9.6, "upper_mark_eV": -0.8}, "O 2p": {"electrons_per_atom": 4.9, "centre_eV": -2.85, "lower_mark_eV": -6.9, "upper_mark_eV": -0.4}, "N 2p": {"electrons_per_atom": 3.7, "centre_eV": -3.26, "lower_mark_eV": -9.4, "upper_mark_eV": -0.2}, "H 1s": {"electrons_per_atom": 0.5, "centre_eV": -5.96, "lower_mark_eV": -9.0, "upper_mark_eV": -3.0}}, "shares_within_0.3_eV_of_the_valence_band_top_percent": {"O 2p": 56, "C 2p": 22, "N 2p": 15, "H 1s": 2, "Sr 4d": 1, "the rest": 4}, "shares_within_0.3_eV_of_the_conduction_band_bottom_percent": {"C 2p": 74, "O 2p": 16, "N 2p": 6, "Sr 4d": 1, "H 1s": 1, "the rest": 4}, "shares_of_the_highest_filled_state_percent": {"O 2p": 45, "N 2p": 24, "C 2p": 21, "H 1s": 2, "Sr 4d": 1, "the rest": 6}, "shares_of_the_lowest_empty_state_percent": {"C 2p": 75, "O 2p": 15, "N 2p": 5, "H 1s": 1, "the rest": 4}}, "ground_state": {"method": "r²SCAN+rVV10", "program": "our DFT code", "energy_above_hull_meV_per_atom": 145, "magnetic_order": "none"}, "run_times": {"this_property": ["Our DFT code, r²SCAN+rVV10 single point with density of states, 2 runs (44 atoms, 4×4×4 k-mesh, 8×8×8 k-mesh for the density of states): 1.9 to 2.1 min each on 16 vCPUs (AMD EPYC).", "Of these, the runs added for the analysis of the shells (methods run: r²SCAN+rVV10) used 34 vCPU-minutes.", "Of these, the runs added for the analysis of the band edges (methods run: r²SCAN+rVV10) used 30 vCPU-minutes.", "A calculation may also rest on runs that weren't added for it."]}}